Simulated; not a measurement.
{"formula": "TlCu2ICl2", "space_group": "P2_1/m", "property": "electric field gradients and quadrupole couplings", "method": {"name": "r²SCAN+rVV10", "program": "dft", "known_error": "In our tests on 74 crystals, 83 quadrupole couplings of various elements lay typically 10% from the measured ones, and within 25% four times in five, though small ones can be far off."}, "notes": ["The gradients are for atoms at rest. Vzz is the tensor's principal value of largest size. A coupling is the size of eQVzz/h, for the isotope's tabulated quadrupole moment Q (Stone, IAEA, INDC(NDS)-0833, 2021). A site's number counts its element's sites in the structure's order.", "Spin–orbit coupling is left out, which can move the gradients at and beside Tl and I. In our tests it moved some heavy elements' by next to nothing, and Bi's in Bi₂Se₃ by over half.", "We haven't compared a gradient at Tl with measurement, so the known error doesn't cover it.", "The remaining notes are on the crystal's structure and ground state.", "r²SCAN+rVV10 puts Cu's and Ag's filled d levels too high, so such a compound's gap is typically 1 to 2 eV too narrow, and can close.", "With spin–orbit coupling a gap in r²SCAN+rVV10 is usually too narrow, so it needn't be nearer the real one than the gap without."], "structure": {"cell": {"a": 7.341, "b": 5.221, "c": 8.186, "beta": 110.47}, "sites": [["Tl", "2e", 0.1705, 0.25, 0.3577], ["Cu", "4f", 0.3916, 0.5017, 0.8409], ["I", "2e", 0.7238, 0.25, 0.9263], ["Cl", "2e", 0.1106, 0.25, 0.7106], ["Cl", "2e", 0.6182, 0.25, 0.4016]], "relaxed_in": "r²SCAN+rVV10", "starting_structure": "a calculated one, made by putting other elements into a structure from the Materials Project or the Crystallography Open Database and relaxing it with the learned potential PET-OMat"}, "values": {"sites": {"Tl": {"Vzz_1e21_V_per_m2": -2.9, "asymmetry": 0.7}, "Cu": {"Vzz_1e21_V_per_m2": 2.41, "asymmetry": 0.49, "Vzz_axis": "at 90° to its shortest bond (to Cl)", "isotope": "63Cu", "quadrupole_coupling_size_MHz": 12.8, "highest_NQR_line_MHz": 6.66}, "I": {"Vzz_1e21_V_per_m2": 31.6, "asymmetry": 0.28, "isotope": "127I", "quadrupole_coupling_size_MHz": 525, "highest_NQR_line_MHz": 155}, "Cl1": {"Vzz_1e21_V_per_m2": 7.57, "asymmetry": 0.64, "isotope": "35Cl", "quadrupole_coupling_size_MHz": 14.9, "highest_NQR_line_MHz": 7.97}, "Cl2": {"Vzz_1e21_V_per_m2": 8.27, "asymmetry": 0.74, "isotope": "35Cl", "quadrupole_coupling_size_MHz": 16.3, "highest_NQR_line_MHz": 8.88}}}, "ground_state": {"method": "r²SCAN+rVV10", "program": "dft", "energy_above_hull_meV_per_atom": 0, "magnetic_order": "none"}, "notes_on_the_results": {"notes": ["By Löwdin's projections, Cu's d orbitals hold 9.87 electrons, and dxy + dx²−y² − (dxz + dyz)/2 − dz² is +0.01, with z along the axis of Vzz. These counts move charge from anions to cations, so they compare only between sites with like neighbours, and to about 0.03 electron. A positive imbalance makes Vzz more positive, but uneven p orbitals, which aren't counted, often outweigh it."]}, "run_times": {"this_property": ["r²SCAN+rVV10 single point with electric field gradients (12 atoms, 144 k-points): 16 s on 16 vCPUs (Intel Xeon).", "r²SCAN+rVV10 single point (12 atoms, 144 k-points): 11 s on 16 vCPUs (AMD EPYC).", "Together these used 7.2 vCPU-minutes."]}}